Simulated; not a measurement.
{"property": "core-level binding energies and their shifts (XPS)", "surface": "bare β-Si₃N₄(0001)", "species": "SiMe3(NHSiMe3) (hexamethyldisilazane), after a reaction on the surface. It is split into C5H16NSi2 (bonded to the surface's N and Si) and CH3 (bonded to the surface's Si). Within the adsorbate 1 Si–C bond opened.", "structure_from": "r²SCAN+rVV10 in our DFT code relaxed it, after a search with a learned potential. That search was for the whole adsorbate and met this product on the way, so other products may lie lower, and the barrier to it wasn't calculated. In that functional it lies at -5.46 eV from the clean slab and the free adsorbate.", "series": ["Core levels of the products of the adsorption of trimethylsilyl compounds, Me3SiX, on bare β-Si₃N₄(0001), changing the group X", "Core levels of the products of the adsorption of SiMe3(NHSiMe3) on β-Si₃N₄(0001), changing how the surface is ended"], "slab": "The slab was cut from the bulk crystal, with five atomic planes. Its lowest layers are held at the bulk's places, and their cut bonds are capped with H. Its top was annealed with the learned potential PET-MAD-S 1.6, and r²SCAN+rVV10 then chose among several forms. Here its cell has 47 Si, 61 N, 37 H and 6 C in all, on 1.50 nm², which makes 0.67 of the added species per nm². This is the cleaved face, whose threefold Si and twofold N atoms have states in the gap. The crystal's own narrow channels run straight through the slab, to its held back. The clean face is metastable, as a rearranged form of a slab of 123 atoms lies about 1.5 eV lower in r²SCAN+rVV10.", "definition": "A binding energy is the energy that takes one electron out of that atom's core shell, with the other electrons relaxed and the nuclei held, as in the main line of an X-ray photoelectron spectrum (XPS). It counts from the clean face's vacuum level, with the substrate's own lines held where they are on the clean face, as spectra are aligned in practice. A measured spectrum counts from the sample's Fermi level, and so lies several eV lower, so it's the distances between the lines here, the substrate's included, that compare with one. A shift is this line less the other, so that a positive one is a higher binding energy. Its initial-state part is the change in the depth of the shell's Kohn–Sham level without a hole, and its final-state part is the rest, which is negative where the hole is better screened. Satellites, multiplets and vibrations are left out.", "method": "Plane-wave PAW DFT in VASP 6.6.1, in r²SCAN, HSE06 and PBEsol, all on that one structure, with a cutoff of 450 eV, real-space projectors, Gaussian smearing of 0.05 eV, the Γ point, and the Coulomb kernel cut off across the vacuum. The PAW files are Si_GW, N_GW, H and C. Each energy is the difference of two self-consistent total energies, with and without the hole (ΔSCF). The hole is spherical and has no spin, and the rest of the core is frozen. The runs have no spin. The electron leaves the slab. Our own classical correction turns the thin slab, with a hole in every cell, into a thick solid with one hole. It treats the hole as a charge in a layered dielectric (after Komsa and Pasquarello, Phys. Rev. Lett. 110, 095505, 2013), whose permittivity is the slab's own answer to a field in r²SCAN. With a hole the bands' fillings are held, with few or no empty bands, so VASP's warnings of too few bands and of their order are expected. The energy is minimised until a step gains under 3 meV, or for at most 16 steps (twice, if those still gain over 30), in PBEsol from the ground state's orbitals, and then in each other functional from the last one's. That aims at the state which grows out of the ground state, though where the hole pulls an empty level down, electrons can drift into it. Charges are Bader's, from critic2, and count the hole's own. They're only a rough guide to a shift, since a hole makes its atom's basin swell, and the border between two atoms of one element moves easily. So a species' gain of Bader electrons overstates what the hole draws from the slab, most of all where its atom is bonded to the surface. A bond here is a distance within about 0.4 Å of the sum of two covalent radii. For H that is 0.3 Å, so a line's fragment may be named without an H that bridges to the surface.", "scale": "The calculation gives only differences, so each functional is made to match one measured line of each element, which no shift depends on: Si 2p3/2 at 107.1 eV in SiH4 gas (our estimate from the 107.3 eV that Ozaki et al., 2016 give for Si 2p, which we take for the doublet's centre); N 1s at 405.52 eV in NH3 gas (as given by Jana and Herbert, 2023); C 1s at 290.84 eV in CH4 gas (as given by Wang and Chong, 2025).", "known_errors": "Our lab check was on OH, water and small molecules on oxides, half of them on TiO₂. r²SCAN missed 14 measured shifts between two lines of one element in one sample by 0.30 eV on average, or 11% of their mean size (HSE06 by 0.31 eV and PBEsol by 0.29 eV), and by 1.1 at most, and had the right sign in 14 of the 14 of 0.2 eV or more. It missed 4 distances between lines of unlike elements by 0.34 eV on average, or 0.16% (HSE06 by 0.26 eV and PBEsol by 0.53 eV), and by 0.5 at most. That met our own marks. It had no case like this one, with such a species on this sort of substrate, so these values' errors may be larger. On the molecules by which we chose the PAW files, r²SCAN's shifts differed on average from those of all-electron PySCF, whose whole core relaxes, by 0.18 eV for Si (7%; 6 molecules; 0.11 eV in the final-state part alone), 0.04 eV for N (1%; 8 molecules; 0.02 eV in the final-state part alone) and 0.05 eV for C (1%; 10 molecules; 0.03 eV in the final-state part alone). In tests on a few insulators and semiconductors, a line moved by 0.03 eV on average and 0.16 at most with the holes twice as far apart, at the same coverage (21 holes, in PBEsol); by 0.03 eV on average and 0.10 at most with a thicker slab (9 holes, in PBEsol); by 0.01 eV on average and 0.08 at most with a finer k-mesh (15 holes, in PBEsol); by 0.03 eV on average and 0.13 at most with a cutoff of 600 eV and exact projectors (9 holes, in r²SCAN). Between our thin slabs of one compound, the distance of the substrate's own lines from each other varies by up to about 0.4 eV (0.7 in SrTiO₃). No shift of a surface species from a free molecule was checked against measurements, and such a one also has the error of the face's vacuum level. The lines are for this coverage, and include the field of the species in the other cells. In three PBEsol tests outside metals, a quarter of the coverage moved a line by 0.14 to 0.37 eV, or 14 to 27% of the species' change to the vacuum level. A line also depends on its structure: bonds 0.02 Å shorter moved one molecule's Hf 4f by 0.22 eV.", "substrate": {"about": "Its own lines are of a hole on one atom near the clean slab's middle, which is only 3 Å under its outermost atoms, moved by their initial-state shifts to the mean of that element's atoms there.", "binding_energy_eV": {"Si 2p3/2": {"r²SCAN": 106.81, "HSE06": 106.81, "PBEsol": 106.73}, "N 1s": {"r²SCAN": 402.64, "HSE06": 402.66, "PBEsol": 402.81}}, "standard_deviation_of_those_atoms'_levels_in_r²SCAN_eV": {"Si": 0.15, "N": 0.25}, "electronic_permittivity_in_the_slab's_middle_in_r²SCAN": 4.3, "change_of_the_vacuum_level_from_the_clean_face's_in_r²SCAN_eV": -1.14}, "lines": [{"line": "Si 2p3/2", "atom": "Si1", "which_is": "Si in C5H16NSi2, bonded to N and 2 C, and to N of the surface", "atoms_like_it_with_itself": 1, "bond_lengths_ang": {"N": [1.8], "C": [1.86, 1.87], "surface N": [1.75]}, "height_over_the_clean_face's_outermost_heavy_atom_ang": 1.4, "binding_energy_eV": {"r²SCAN": 107.07, "HSE06": 107.09, "PBEsol": 107.0}, "shifts": [{"from": "the substrate's own line", "eV": {"r²SCAN": 0.26, "HSE06": 0.28, "PBEsol": 0.27}, "initial-state_part_in_r²SCAN_eV": 0.06, "final-state_part_in_r²SCAN_eV": 0.2}, {"from": "free SiMe3(NHSiMe3)'s Si bonded to N and 3 C", "eV": {"r²SCAN": 1.17, "HSE06": 1.18, "PBEsol": 1.11}, "initial-state_part_in_r²SCAN_eV": 2.34, "final-state_part_in_r²SCAN_eV": -1.17}], "in_r²SCAN": {"bader_charge_without_and_with_the_hole_e": [2.9, 2.33], "species'_gain_of_bader_electrons_with_the_hole": 0.37, "correction_for_the_hole's_images_already_included_eV": 2.15}}, {"line": "N 1s", "atom": "N2", "which_is": "N in C5H16NSi2, bonded to H and 2 Si, and to Si of the surface", "atoms_like_it_with_itself": 1, "bond_lengths_ang": {"H": [1.08], "Si": [1.8, 1.87], "surface Si": [1.86]}, "hydrogen_bonds": ["donated to N, 1.71 Å from the H"], "height_over_the_clean_face's_outermost_heavy_atom_ang": 1.1, "binding_energy_eV": {"r²SCAN": 404.52, "HSE06": 404.58, "PBEsol": 404.57}, "shifts": [{"from": "the substrate's own line", "eV": {"r²SCAN": 1.88, "HSE06": 1.92, "PBEsol": 1.75}, "initial-state_part_in_r²SCAN_eV": 1.69, "final-state_part_in_r²SCAN_eV": 0.19}, {"from": "free SiMe3(NHSiMe3)'s N bonded to H and 2 Si", "eV": {"r²SCAN": 1.41, "HSE06": 1.46, "PBEsol": 1.37}, "initial-state_part_in_r²SCAN_eV": 2.92, "final-state_part_in_r²SCAN_eV": -1.51}], "in_r²SCAN": {"bader_charge_without_and_with_the_hole_e": [-2.11, -1.67], "species'_gain_of_bader_electrons_with_the_hole": 0.23, "correction_for_the_hole's_images_already_included_eV": 2.12}}, {"line": "C 1s", "atom": "C3", "which_is": "C in CH3, bonded to 3 H, and to Si of the surface", "atoms_like_it_with_itself": 1, "bond_lengths_ang": {"H": [1.08, 1.09, 1.09], "surface Si": [1.85]}, "height_over_the_clean_face's_outermost_heavy_atom_ang": 1.4, "binding_energy_eV": {"r²SCAN": 289.01, "HSE06": 289.03, "PBEsol": 289.1}, "shifts": [{"from": "free SiMe3(NHSiMe3)'s C bonded to 3 H and Si", "eV": {"r²SCAN": -0.57, "HSE06": -0.57, "PBEsol": -0.53}, "initial-state_part_in_r²SCAN_eV": 0.71, "final-state_part_in_r²SCAN_eV": -1.28}], "in_r²SCAN": {"bader_charge_without_and_with_the_hole_e": [-0.83, -1.47], "species'_gain_of_bader_electrons_with_the_hole": 0.25, "correction_for_the_hole's_images_already_included_eV": 2.1}}, {"line": "Si 2p3/2", "atom": "Si4", "which_is": "Si in C5H16NSi2, bonded to N and 3 C", "atoms_like_it_with_itself": 1, "bond_lengths_ang": {"N": [1.87], "C": [1.87, 1.87, 1.87]}, "height_over_the_clean_face's_outermost_heavy_atom_ang": 2.6, "binding_energy_eV": {"r²SCAN": 107.06, "HSE06": 107.09, "PBEsol": 107.01}, "shifts": [{"from": "the substrate's own line", "eV": {"r²SCAN": 0.25, "HSE06": 0.28, "PBEsol": 0.29}, "initial-state_part_in_r²SCAN_eV": -0.08, "final-state_part_in_r²SCAN_eV": 0.33}, {"from": "free SiMe3(NHSiMe3)'s Si bonded to N and 3 C", "eV": {"r²SCAN": 1.16, "HSE06": 1.18, "PBEsol": 1.13}, "initial-state_part_in_r²SCAN_eV": 2.21, "final-state_part_in_r²SCAN_eV": -1.05}], "in_r²SCAN": {"bader_charge_without_and_with_the_hole_e": [2.81, 1.95], "species'_gain_of_bader_electrons_with_the_hole": 0.16, "correction_for_the_hole's_images_already_included_eV": 2.33}}, {"line": "C 1s", "atom": "C5", "which_is": "C in C5H16NSi2, bonded to 3 H and Si", "atoms_like_it_with_itself": 5, "bond_lengths_ang": {"H": [1.09, 1.1, 1.1], "Si": [1.86]}, "height_over_the_clean_face's_outermost_heavy_atom_ang": 2.3, "binding_energy_eV": {"r²SCAN": 289.94, "HSE06": 289.97, "PBEsol": 289.96}, "shifts": [{"from": "free SiMe3(NHSiMe3)'s C bonded to 3 H and Si", "eV": {"r²SCAN": 0.36, "HSE06": 0.36, "PBEsol": 0.32}, "initial-state_part_in_r²SCAN_eV": 1.45, "final-state_part_in_r²SCAN_eV": -1.09}], "in_r²SCAN": {"bader_charge_without_and_with_the_hole_e": [-0.82, -1.43], "species'_gain_of_bader_electrons_with_the_hole": 0.14, "range_of_the_like_atoms'_initial-state_shifts_from_this_one_eV": [-0.14, 0.21], "correction_for_the_hole's_images_already_included_eV": 2.24}}, {"line": "Si 2p3/2", "atom": "Si6", "which_is": "surface Si bonded to 3 N, and to N of the species", "atoms_like_it_with_itself": 1, "bond_lengths_ang": {"N": [1.63, 1.75, 1.79], "species N": [1.86]}, "height_over_the_clean_face's_outermost_heavy_atom_ang": -0.3, "binding_energy_eV": {"r²SCAN": 106.87, "HSE06": 106.91, "PBEsol": 106.79}, "shifts": [{"from": "the substrate's own line", "eV": {"r²SCAN": 0.06, "HSE06": 0.09, "PBEsol": 0.06}, "initial-state_part_in_r²SCAN_eV": 0.07, "final-state_part_in_r²SCAN_eV": -0.01}], "in_r²SCAN": {"bader_charge_without_and_with_the_hole_e": [3.03, 2.93], "correction_for_the_hole's_images_already_included_eV": 1.98}}, {"line": "N 1s", "atom": "N7", "which_is": "surface N bonded to 2 Si, and to Si of the species", "atoms_like_it_with_itself": 1, "bond_lengths_ang": {"Si": [1.74, 1.77], "species Si": [1.75]}, "height_over_the_clean_face's_outermost_heavy_atom_ang": -0.2, "binding_energy_eV": {"r²SCAN": 403.09, "HSE06": 403.13, "PBEsol": 403.23}, "shifts": [{"from": "the substrate's own line", "eV": {"r²SCAN": 0.46, "HSE06": 0.47, "PBEsol": 0.41}, "initial-state_part_in_r²SCAN_eV": 0.41, "final-state_part_in_r²SCAN_eV": 0.05}], "in_r²SCAN": {"bader_charge_without_and_with_the_hole_e": [-2.31, -1.72], "correction_for_the_hole's_images_already_included_eV": 2.0}}, {"line": "Si 2p3/2", "atom": "Si8", "which_is": "surface Si bonded to 3 N, and to C of the species", "atoms_like_it_with_itself": 1, "bond_lengths_ang": {"N": [1.74, 1.74, 1.81], "species C": [1.85]}, "height_over_the_clean_face's_outermost_heavy_atom_ang": -0.2, "binding_energy_eV": {"r²SCAN": 106.98, "HSE06": 107.0, "PBEsol": 106.91}, "shifts": [{"from": "the substrate's own line", "eV": {"r²SCAN": 0.17, "HSE06": 0.19, "PBEsol": 0.18}, "initial-state_part_in_r²SCAN_eV": 0.12, "final-state_part_in_r²SCAN_eV": 0.05}], "in_r²SCAN": {"bader_charge_without_and_with_the_hole_e": [2.98, 2.61], "correction_for_the_hole's_images_already_included_eV": 1.98}}], "agreement_of_the_functionals": {"shifts_whose_sign_they_agree_on": 10, "shifts_whose_sign_they_disagree_on": 0, "other_shifts_within_0.1_eV_of_zero_in_one_or_more": 1, "their_mean_span": "0.06 eV, or 8% of the shifts' mean size"}, "clean_face's_top_atoms'_binding_energies_in_r²SCAN_eV": ["N bonded to 3 Si, 0.0 Å deep: 404.16", "Si bonded to 3 N, 0.5 Å deep: 107.24", "N bonded to 2 Si, 0.2 Å deep: 401.74", "Si bonded to 4 N, 1.6 Å deep: 106.64", "N bonded to 3 Si, 1.7 Å deep: 402.12", "N bonded to 3 Si, 1.7 Å deep: 402.98"], "structure": {"about": "In Å, with z along the outward normal. The atoms with lines are numbered, and the rest of the species and the slab's nearest atoms follow.", "cell_ang": [[13.158, 0.0, 0.0], [-6.579, 11.395, 0.0], [0.0, 0.0, 23.0]], "atoms": ["Si1 0.00 0.00 0.00", "N2 0.34 1.75 -0.28", "C3 -2.01 -2.54 -0.04", "Si4 0.39 2.85 1.22", "C5 1.40 -0.85 0.87", "Si6 -0.67 2.45 -1.67", "N7 -0.11 -0.73 -1.59", "Si8 -1.03 -2.21 -1.58", "C 1.84 4.04 1.15", "H 1.68 4.93 0.54", "H 1.98 4.41 2.17", "H 2.77 3.56 0.86", "C -1.24 3.75 1.40", "H -1.08 4.82 1.30", "H -1.67 3.56 2.38", "H -1.98 3.45 0.65", "C 0.76 1.84 2.76", "H 1.79 1.48 2.75", "H 0.09 1.01 2.96", "H 0.67 2.54 3.59", "C -1.60 0.17 0.96", "H -2.44 0.16 0.27", "H -1.63 1.14 1.46", "H -1.76 -0.60 1.71", "H -2.44 -3.53 -0.21", "H -1.33 -2.62 0.81", "H -2.82 -1.86 0.17", "H 1.56 -0.56 1.91", "H 2.33 -0.70 0.31", "H 1.19 -1.93 0.87", "H 1.32 1.89 -0.72", "N -2.29 2.50 -1.62", "N 2.54 2.65 -1.65", "N -1.88 -2.24 -3.09", "N -0.06 1.64 -3.10", "Si 0.54 0.02 -3.05", "N 0.10 4.06 -1.50", "N 0.11 -3.62 -1.48", "N -2.32 -5.15 -1.68", "N -4.12 -1.20 -1.67", "Si 1.76 4.04 -1.93", "N 4.23 -1.22 -1.62", "Si 2.97 1.78 -3.05", "Si -0.73 -5.06 -1.91", "Si -3.22 2.61 -3.00", "Si -0.61 2.40 -4.56", "N 2.26 0.19 -3.00", "N 0.06 -0.79 -4.54", "Si -0.95 -2.20 -4.55", "Si -3.61 -2.01 -3.05", "Si -0.72 5.49 -1.92", "Si 1.75 -3.65 -1.92", "Si -4.84 0.21 -1.90", "Si -3.25 -4.99 -3.06", "N 2.20 -2.55 -3.13"]}, "run_times": ["the ground state of a slab in VASP, in PBEsol and then r²SCAN and then HSE06, with its answer to a field (151 atoms): 1,336 s on 16 vCPUs (AMD EPYC).", "a core hole of a slab in VASP, in PBEsol and then r²SCAN and then HSE06, 8 runs (151 atoms): 657 to 950 s each on 16 vCPUs (AMD EPYC, Intel Xeon)."]}